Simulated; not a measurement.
{"formula": "SrLaAu10", "space_group": "Pmmm", "property": "Mössbauer parameters", "of": {"nucleus": "197Au"}, "method": {"name": "r²SCAN", "program": "dft", "known_error": "Those of linear gold(I) were 11 to 38% too small, and those of square-planar gold(III) up to 1.9 mm/s off, most of all where the measured one is near zero."}, "notes": ["Spin–orbit coupling is left out, which can move the gradients at and beside Au. In our tests it moved some heavy elements' by next to nothing, and Bi's in Bi₂Se₃ by over half."], "structure": {"cell": {"a": 4.647, "b": 5.625, "c": 9.725}, "sites": [["Sr", "1a", 0, 0, 0], ["La", "1g", 0, 0.5, 0.5], ["Au", "1d", 0.5, 0, 0.5], ["Au", "1f", 0.5, 0.5, 0], ["Au", "2q", 0, 0, 0.3347], ["Au", "2r", 0, 0.5, 0.1681], ["Au", "4v", 0.5, 0.2525, 0.2533]], "relaxed_in": "r²SCAN", "starting_structure": "a calculated one from the Alexandria database"}, "values": {"sites": {"Au1": {"isomer_shift_mm_per_s": null, "quadrupole_splitting_mm_per_s": 2.54, "Vzz_1e21_V_per_m2": 22.5, "asymmetry": 0.62, "Vzz_axis": "along b"}, "Au2": {"isomer_shift_mm_per_s": null, "quadrupole_splitting_mm_per_s": 2.47, "Vzz_1e21_V_per_m2": 22.1, "asymmetry": 0.58, "Vzz_axis": "along b"}, "Au3": {"isomer_shift_mm_per_s": null, "quadrupole_splitting_mm_per_s": -2.34, "Vzz_1e21_V_per_m2": -22.1, "asymmetry": 0.1, "Vzz_axis": "along a"}, "Au4": {"isomer_shift_mm_per_s": null, "quadrupole_splitting_mm_per_s": -2.36, "Vzz_1e21_V_per_m2": -22.1, "asymmetry": 0.19, "Vzz_axis": "along a"}, "Au5": {"isomer_shift_mm_per_s": null, "quadrupole_splitting_mm_per_s": 2.56, "Vzz_1e21_V_per_m2": 22.9, "asymmetry": 0.58, "Vzz_axis": "at 60° to its shortest bond (to Au)"}}}, "ground_state": {"method": "r²SCAN", "program": "dft", "energy_above_hull_meV_per_atom": 34, "magnetic_order": "none"}, "notes_on_the_results": {"notes": ["The parameters are for atoms at rest. Velocities are for the γ ray of 77.3 keV. The splitting has the sign of eQVzz, for the ground level's tabulated quadrupole moment Q of +547 mb (Stone, IAEA, INDC(NDS)-0833, 2021). A site's number counts its element's sites in the structure's order.", "At Au1 the isomer shift comes out as +0.94 mm/s.", "At Au2 the isomer shift comes out as +1.10 mm/s.", "At Au3 the isomer shift comes out as +2.30 mm/s.", "At Au4 the isomer shift comes out as +2.15 mm/s.", "At Au5 the isomer shift comes out as +1.03 mm/s.", "By Löwdin's projections in the DFT code, Au1's d orbitals hold 9.72 electrons, and dxy + dx²−y² − (dxz + dyz)/2 − dz² is −0.01, with z along the axis of Vzz; Au4's d orbitals hold 9.71 electrons, and dxy + dx²−y² − (dxz + dyz)/2 − dz² is +0.02, with z along the axis of Vzz; Au5's d orbitals hold 9.72 electrons, and dxy + dx²−y² − (dxz + dyz)/2 − dz² is −0.02, with z along the axis of Vzz. These counts move charge from anions to cations, so they compare only between sites with like neighbours, and to about 0.03 electron. A positive imbalance makes Vzz more positive, but uneven p orbitals, which aren't counted, often outweigh it.", "The isomer shift is against a source in Pt, from the density at the nucleus by a straight line that is fitted to the measured shifts of 12 sites. It misses those by nearly a fifth of their range, so the shift isn't given as a value."]}, "run_times": {"this_property": ["r²SCAN single point with electric field gradients (12 atoms, 770 k-points): 1.9 min on 4 vCPUs (Intel Xeon).", "r²SCAN single point with electric field gradients on a coarser k-mesh as a check (12 atoms, 360 k-points): 43 s on 4 vCPUs (Intel Xeon).", "r²SCAN single point (12 atoms, 360 k-points): 12 s on 16 vCPUs (AMD EPYC).", "Together these used 14 vCPU-minutes."]}}